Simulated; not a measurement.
{"formula": "Rh2O3", "space_group": "R-3c", "property": "relaxed structure and formation energy", "method": {"name": "r²SCAN", "program": "dft", "known_error": "On oxides and halides in our tests, it missed measured formation enthalpies by 0.07 eV per atom and volumes by 1% on average. Its competing phases and elements may have used any of our builds. Put on one zero, their energies agreed within 0.13 meV per atom in nine of ten, but about one magnetic run in fifty ended in another state."}, "notes": ["A learned potential took the relaxation's first steps, and DFT finished it. No distortion of lower symmetry was looked for, except any that an order of spins or orbitals brings, so the crystal may be unstable against one.", "The hull is built from a list of measured and predicted phases of these elements, in the same method. Most of those were relaxed by a learned potential and then loosely by DFT, which in a few left the potential's cell as it was.", "In our tests the cohesive energies of 22 transition metals missed by 0.4 eV per atom on average, and a compound carries its elements' errors in proportion.", "The formation energy is relative to fcc Rh and O₂ molecules.", "A real form can lie above another if it is made at high pressure or temperature. DFT can also misrank two forms, as r²SCAN puts rutile above anatase, and hcp Co above bcc."], "caution": "Some of these results are doubtful; see the notes after them.", "values": {"formation_energy_eV_per_atom": -0.887, "energy_above_hull_meV_per_atom": 7, "cohesive_energy_eV_per_atom": 4.77, "band_gap_eV": 0.98, "gap_is_direct": false, "least_direct_gap_eV": 1.2, "density_g_per_cm3": 7.97, "volume_Å3_per_atom": 10.58, "magnetic_order": "none", "dimensions_of_bonding": 3, "is_polar": false, "nearest_neighbours_Å": {"Rh–O": 2.03}, "neighbours": {"Rh": "6 O (3 at 2.03 and 3 at 2.06 Å) [RhO₆ octahedron, angles 81 to 100°]", "O": "4 Rh (2 at 2.03 and 2 at 2.06 Å)"}, "shortest_distances_of_other_pairs_Å": {"Rh–Rh": 2.75}, "lowest_mixture_of_other_formulas": [{"formula": "RhO2", "space_group": "P4_2/mnm", "share_of_atoms": 0.9, "formation_energy_eV_per_atom": -0.956, "structure_is_from": "the Materials Project"}, {"formula": "Rh", "share_of_atoms": 0.1}], "energy_above_that_mixture_meV_per_atom": -27}, "measured": ["Measured: band gap 1.4 eV (I).", "Measured on Rh2O3 (III, Pbca): band gap 1.2 eV.", "Measured: density 8.2 g/cm³ (hexagonal, 298 K).", "Measured: density 8.2 g/cm³ (rhombohedral).", "Measured on Rh2O3 (phase not stated): formation enthalpy -0.7939 eV/atom (298 K).", "Measured on Rh2O3 (phase not stated): formation enthalpy -383 kJ/mol, or -0.7939 eV/atom (298 K).", "Measured on Rh2O3 (phase not stated): formation enthalpy -383 kJ/mol (298 K)."], "structure": {"cell": {"a": 5.139, "c": 13.878}, "sites": [["Rh", "12c", 0, 0, 0.151], ["O", "18e", 0.2998, 0, 0.25]], "relaxed_in": "r²SCAN", "before_relaxation": {"source": "a calculated one from the Materials Project", "space_group": "R-3c", "cell": {"a": 5.143, "c": 13.887}, "sites": [["Rh", "12c", 0, 0, 0.1508], ["O", "18e", 0.2999, 0, 0.25]]}}, "notes_on_the_results": {"notes": ["Through its 6 O, Rh shares a face with 1 Rh, edges with 3 Rh, and corners with 9 Rh (Rh–O–Rh 119 to 133°).", "The crystal lies 7 meV per atom above another structure of this formula, one from the Materials Project in space group Pbca. That structure has a formation energy of −0.894 eV per atom and 10.4 Å³ per atom, and is listed with 40 atoms in its primitive cell. On its own mesh of k-points, that structure's gap is 0.9 eV in r²SCAN (a full calculation, which looks between those k-points, may find it up to 1 eV narrower, or closed). The Materials Project or the COD lists a sample in that space group.", "The relaxed crystal is itself among the listed phases, one from the Materials Project, and the Materials Project or the COD lists a sample in its space group.", "No moments survive from a start with parallel spins.", "The band gap is indirect, from Γ to the zone-boundary point k = (0, 0.5, 1). The least direct gap lies at a point near k = (0, 0.22, 0.27). Here k is in the reciprocal axes of the conventional cell.", "In our tests on compounds of Rh, Ir, Pd, Pt or Au with oxygen or a halogen, so narrow a gap in r²SCAN was typically 45 to 65% narrower than HSE06's, which may itself be too wide."]}, "run_times": {"relaxation_and_ground_state": ["r²SCAN single point, 3 runs (10 atoms): from 6 s (108 k-points, spin-polarised) to 7 s (8×8×8 k-mesh) on 4 vCPUs (AMD EPYC), summing to 19 s.", "r²SCAN relaxation (10 atoms, 6×6×6 k-mesh, 6 steps): 8 s on 4 vCPUs (AMD EPYC).", "r²SCAN single point with band energies, 3 runs (10 atoms, 6×6×6 k-mesh): from 5 s (bands at 11 k-points) to 11 s (bands at 162 k-points) on 4 vCPUs (AMD EPYC), summing to 22 s.", "Together these used 3.3 vCPU-minutes."]}}